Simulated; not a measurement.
{"fragment": "O", "formula": "O", "covered_by": "CH2CHCH2*, 2 in the cell, or 1.8 a nm²", "face": "Mo(110)", "about": "Part of a network of reactions for the thermal atomic layer deposition of Mo on itself. The slab was cut from the crystal at rev-vdW-DF2's lattice (a = 3.149 Å), and is 6.7 Å thick, with its lowest 50% of atoms held. In rev-vdW-DF2's tests of this slab with Cl, CO and an adatom, a finer k-mesh than the energies' moved an energy of adsorption by up to 0.03 eV (1.5%), a wider cell (where the site was the same) by 0.02 eV (0.8%), and more held layers by 0.02 eV (0.9%), where the percentages are of those energies' mean size. ", "method": "Plane-wave PAW DFT in our DFT code. rev-vdW-DF2 made the structures and vibrations, from starts that learned potentials proposed, and r²SCAN+rVV10, optB88-vdW and RPBE are single points on those structures. optB88-vdW is close kin to rev-vdW-DF2, so their agreement shows little. RPBE has no dispersion, so it binds large fragments too weakly, to the slab and to each other. A star marks what is adsorbed. Energies are electronic, with no zero-point energy unless they say so. PET-MAD ran with D3 dispersion. The slab is Mo64, with its lowest 32 atoms held, in a cell of 1.12 nm² by 22.5 Å, with a dipole correction. Its k-mesh is 2×2 shifted for structures and 3×3 for energies, which are extrapolated from a Gaussian smearing of 0.2 eV. Each energy had a search for lower electronic states. rev-vdW-DF2's also tested for a magnet, and the other methods have spin only where it found one. In a bond or a structure the slab's atoms are marked (s) and the layer's (l), and z is from the slab's highest atom under the layer alone. Atoms count as bonded within 1.22 times the sum of their covalent radii plus 0.1 Å, and hollows of different stacking aren't told apart. Wavenumbers are with the slab held still, so by the reduced mass the stretch of a bond to one of its atoms is too low, by up to about half where that atom is much the lighter. The layer is held still too, so the stretch of a heavy atom's bond to one of its light atoms can be several times too low. The layer's copies are spectators, and whatever the equation names is added to them. Every structure has that same count, which stay whole on the slab but are arranged anew, and its energy is taken against the layer alone, as its own search arranged it, which needn't be the lowest way. What is added can squeeze the spectators into the rest of a small cell, which can cost more than on a wide face at this coverage. Only a metal atom that is added, bare or in a complex, may bond to spectators, and not if one of its ligands is their like. Any other bond to one counts as another species, and so as another step. Whether such a layer would form, or last at a process's temperature, isn't tested here.", "the_layer_alone_in_rev-vdW-DF2": {"copies_by_their_bonds": {"C to 1 Mo; C to 2 Mo; C to 3 Mo; H to 1 Mo (×2)": 2}}, "known_errors": ["Against 9 binding energies of H, O and small molecules on Ru, Rh and Ir, derived from measurements, the mean absolute error was 0.33 eV (29% of the mean size) in rev-vdW-DF2, 0.49 (43%) in r²SCAN+rVV10, 0.33 (29%) in optB88-vdW and 0.29 (25%) in RPBE. In rev-vdW-DF2, all of them were too strong. RPBE's error is mostly that of NH₃ and two alkanes, which it binds too weakly or not at all. In rev-vdW-DF2, 7 differences between them of over 0.2 eV (0.61 on average) were 25% off, and 100% had the right sign. So rev-vdW-DF2 missed our pass mark (0.2 eV and 25%, with differences under 50% off and 85% right in sign). Trends between faces are barely tested. No measured case had a halogen, a precursor or a large ligand, or was on Mo or a compound.", "That check is of clean faces. Among spectators only two values were checked, water's binding among O on Ru and CO's barrier to burning among O on Rh (with 0.44 of a layer, against the measured 0.5), and the mean absolute error was 0.18 eV (20% of the mean size) in rev-vdW-DF2, 0.33 (37%) in r²SCAN+rVV10, 0.18 (21%) in optB88-vdW and 0.27 (30%) in RPBE. These are too few for a pass.", "A lower arrangement may exist. A fragment that is no step's reactant has seldom had such a start.", "Of 161 random states and tops on covered faces, a search twice as long from another seed found one lower by over 0.1 eV for 29 (18%), by 1.12 eV at most, and only a higher one for 25. It found one for 1 of the 2 that had none.", "In 14 random cases with no spin in the narrower cells, VASP's r²SCAN+rVV10 gave the saddles' heights over their two ends within 0.008 eV of this program's on average (1.0% of their mean size), and 0.04 eV at worst."], "search": "The learned potential PET-MAD relaxed 72 starts, and then 32 changes to the lowest. Some were set aside, as a spectator broke up (5 starts). Another learned potential relaxed the lowest again. DFT relaxed 4 of the proposed structures.", "reaction": "H2O(g) → O* + H2(g)", "its_energy_eV": {"covered": {"rev-vdW-DF2": -1.95, "r²SCAN+rVV10": -2.08, "optB88-vdW": -2.04, "RPBE": -1.54, "range": "0.54 eV, 28% of their mean size (0.13 eV without RPBE)", "signs": "agree"}, "clean": {"rev-vdW-DF2": -1.82, "r²SCAN+rVV10": -1.92, "optB88-vdW": -1.91, "RPBE": -1.41}}, "rise_from_the_clean_face_eV": {"rev-vdW-DF2": -0.13, "r²SCAN+rVV10": -0.16, "optB88-vdW": -0.13, "RPBE": -0.13, "range": "0.03 eV, 22% of their mean size (0.03 eV without RPBE)", "signs": "agree"}, "in_rev-vdW-DF2": {"bonded": "O to 3 Mo", "bonded_on_the_clean_face": "O to 3 Mo", "bonds_to_the_slab_Å": {"O1–Mo(s)": [2.03, 2.05, 2.1]}, "bader_charge_e": -1.1, "work_function_eV": {"the_layer_alone": 3.99, "with_it": 4.0}, "wavenumbers_cm-1": "266 362 480", "to_the_nearest_spectators_Å": ["O1–H(l) 3.49", "O1–H(l) 4.05"], "structure_Å": "O1 0.00 0.00 1.18; Mo(s) -1.39 0.97 -0.06; Mo(s) -0.39 -1.63 0.00; Mo(s) 1.37 0.93 0.01; H(l) 3.13 -1.09 2.28; H(l) 0.57 3.92 2.00"}, "run_times": ["a search for a fragment's layers with the learned potential PET-MAD (128 atoms): 2,305 s on 16 vCPUs (AMD EPYC).", "anneals by molecular dynamics, and relaxations with a learned potential, and not DFT (80 atoms): 103 s on one shared H100.", "relaxations with a learned potential, and not DFT, 2 runs (80 to 81 atoms): 1 to 2 s each on one shared H100.", "rev-vdW-DF2 relaxation of a slab in our DFT code, 8 runs (80 to 81 atoms): 76 to 274 s each on 16 vCPUs (AMD EPYC, Intel Xeon).", "rev-vdW-DF2 single point on a slab in our DFT code, with a search for lower electronic states, 4 runs (80 to 81 atoms): 27 to 265 s each on 16 vCPUs (AMD EPYC).", "a search for a fragment's poses with the learned potential PET-MAD (65 atoms): 39 s on 16 vCPUs (AMD EPYC).", "a search for a fragment's poses among spectators with the learned potential PET-MAD (81 atoms): 413 s on 16 vCPUs (Intel Xeon).", "r²SCAN+rVV10 single point on a slab in our DFT code, with a search for lower electronic states, 2 runs (80 to 81 atoms): 133 to 192 s each on 16 vCPUs (AMD EPYC, Intel Xeon).", "optB88-vdW single point on a slab in our DFT code, with a search for lower electronic states, 2 runs (80 to 81 atoms): 49 to 168 s each on 16 vCPUs (AMD EPYC, Intel Xeon).", "RPBE single point on a slab in our DFT code, with a search for lower electronic states, 2 runs (80 to 81 atoms): 44 to 139 s each on 16 vCPUs (AMD EPYC, Intel Xeon).", "rev-vdW-DF2 force constants of an adsorbate by finite differences in our DFT code (81 atoms): 127 s on 16 vCPUs (AMD EPYC)."]}